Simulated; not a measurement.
{"series": "Ions by the loss of OH from Lu(OH)ₙ, in the gas", "what_changes": "the number of OH ligands, n", "about": "These values are gathered from the members' own records, and the series may have further members that aren't given here. A pair of members is compared in the methods that have both. The methods disagree on it if two put it in opposite orders, each by more than any stated margin, and it's otherwise too close to tell if one is within that margin. Signs are counted likewise. A percentage is null where the mean size is within the margin. Agreement between methods doesn't show that they're right.", "quantities": [{"quantity": "the threshold at 0 K of dissociative attachment, with the electron on what is lost, in eV", "methods_and_checks": ["A threshold is the least energy that an electron has to bring for the parts at rest, with no barrier or resonance calculated, and a negative one means that the step gives out energy. Single points in PySCF, in a triple-zeta basis with diffuse functions (quadruple zeta for CCSD(T)), on ωB97X-D3(BJ) structures, with a shared spin–orbit shift and, unless the value is vertical, zero-point energy. A member may never have been made. Each ion has the lowest form that any start reached. Other isomers weren't searched for, and may lie lower. Thresholds of attachment aren't checked against measurements."], "members": [{"member": "e⁻ + Lu(OH) → Lu + OH⁻", "note": "One determinant may give only part of the spin–orbit lowering of the free Lu, so thresholds that produce it may be too high.", "ωB97M-V": 4.3, "PBE0-D3(BJ)": 4.26, "r²SCAN-D4": 4.2, "B2GP-PLYP-D3(BJ)": 4.37, "CCSD(T)": 4.28}, {"member": "e⁻ + Lu(OH)2 → Lu(OH) + OH⁻", "ωB97M-V": 2.66, "PBE0-D3(BJ)": 2.92, "r²SCAN-D4": 3.18, "B2GP-PLYP-D3(BJ)": 2.74, "CCSD(T)": 2.65}, {"member": "e⁻ + Lu(OH)3 → Lu(OH)2 + OH⁻", "ωB97M-V": 3.48, "PBE0-D3(BJ)": 3.35, "r²SCAN-D4": 3.41, "B2GP-PLYP-D3(BJ)": 3.38, "CCSD(T)": 3.39}], "agreement": {"margin": 0.05, "all methods": {"on_each_member's_sign": {"agree": 3, "disagree": 0}, "on_each_pair's_order": {"agree": 3, "disagree": 0}}, "PBE0-D3(BJ) against ωB97M-V": {"on_each_member's_sign": {"agree": 3, "disagree": 0}, "on_each_pair's_order": {"agree": 3, "disagree": 0}, "mean_difference": 0.03, "mean_absolute_difference_as_percent_of_the_mean_size": 4.1, "mean_absolute_difference_in_changes_between_members_as_percent_of_their_mean_size": 23.8}, "r²SCAN-D4 against ωB97M-V": {"on_each_member's_sign": {"agree": 3, "disagree": 0}, "on_each_pair's_order": {"agree": 3, "disagree": 0}, "mean_difference": 0.117, "mean_absolute_difference_as_percent_of_the_mean_size": 6.6, "mean_absolute_difference_in_changes_between_members_as_percent_of_their_mean_size": 37.8}, "B2GP-PLYP-D3(BJ) against ωB97M-V": {"on_each_member's_sign": {"agree": 3, "disagree": 0}, "on_each_pair's_order": {"agree": 3, "disagree": 0}, "mean_difference": 0.0167, "mean_absolute_difference_as_percent_of_the_mean_size": 2.4, "mean_absolute_difference_in_changes_between_members_as_percent_of_their_mean_size": 11.0}, "CCSD(T) against ωB97M-V": {"on_each_member's_sign": {"agree": 3, "disagree": 0}, "on_each_pair's_order": {"agree": 3, "disagree": 0}, "mean_difference": -0.04, "mean_absolute_difference_as_percent_of_the_mean_size": 1.1, "mean_absolute_difference_in_changes_between_members_as_percent_of_their_mean_size": 4.9}}}, {"quantity": "the threshold at 0 K of dissociative ionisation, in eV", "methods_and_checks": ["A threshold is the least energy that an electron has to bring for the parts at rest, with no barrier or resonance calculated, and a negative one means that the step gives out energy. Single points in PySCF, in a triple-zeta basis with diffuse functions (quadruple zeta for CCSD(T)), on ωB97X-D3(BJ) structures, with a shared spin–orbit shift and, unless the value is vertical, zero-point energy. A member may never have been made. Each ion has the lowest form that any start reached. Other isomers weren't searched for, and may lie lower. The check that follows covers only the members that are marked as within it. On 16 measured thresholds of dissociative ionisation (of halomethanes, three hydrides and three carbonyls), ωB97M-V is off by a mean of 0.25 eV (2.1%), which passes the limit of 3% that was set beforehand, as do its trends."], "members": [{"member": "e⁻ + Lu(OH) → Lu⁺ + OH + 2 e⁻", "ωB97M-V": 11.27, "PBE0-D3(BJ)": 11.39, "r²SCAN-D4": 11.7, "B2GP-PLYP-D3(BJ)": 11.26, "CCSD(T)": 11.27}, {"member": "e⁻ + Lu(OH)2 → Lu(OH)⁺ + OH + 2 e⁻", "ωB97M-V": 11.13, "PBE0-D3(BJ)": 11.02, "r²SCAN-D4": 11.19, "B2GP-PLYP-D3(BJ)": 11.06, "CCSD(T)": 11.09}, {"member": "e⁻ + Lu(OH)3 → Lu(OH)2⁺ + OH + 2 e⁻", "ωB97M-V": 11.21, "PBE0-D3(BJ)": 11.04, "r²SCAN-D4": 11.11, "B2GP-PLYP-D3(BJ)": 11.23, "CCSD(T)": 11.24}], "agreement": {"margin": 0.05, "all methods": {"on_each_member's_sign": {"agree": 3, "disagree": 0}, "on_each_pair's_order": {"agree": 1, "disagree": 1, "too_close_to_tell": 1}}, "PBE0-D3(BJ) against ωB97M-V": {"on_each_member's_sign": {"agree": 3, "disagree": 0}, "on_each_pair's_order": {"agree": 2, "disagree": 0, "too_close_to_tell": 1}, "mean_difference": -0.0533, "mean_absolute_difference_as_percent_of_the_mean_size": 1.2, "mean_absolute_difference_in_changes_between_members_as_percent_of_their_mean_size": 207.1}, "r²SCAN-D4 against ωB97M-V": {"on_each_member's_sign": {"agree": 3, "disagree": 0}, "on_each_pair's_order": {"agree": 2, "disagree": 1}, "mean_difference": 0.13, "mean_absolute_difference_as_percent_of_the_mean_size": 1.8, "mean_absolute_difference_in_changes_between_members_as_percent_of_their_mean_size": 378.6}, "B2GP-PLYP-D3(BJ) against ωB97M-V": {"on_each_member's_sign": {"agree": 3, "disagree": 0}, "on_each_pair's_order": {"agree": 2, "disagree": 0, "too_close_to_tell": 1}, "mean_difference": -0.02, "mean_absolute_difference_as_percent_of_the_mean_size": 0.3, "mean_absolute_difference_in_changes_between_members_as_percent_of_their_mean_size": 64.3}, "CCSD(T) against ωB97M-V": {"on_each_member's_sign": {"agree": 3, "disagree": 0}, "on_each_pair's_order": {"agree": 2, "disagree": 0, "too_close_to_tell": 1}, "mean_difference": -0.00333, "mean_absolute_difference_as_percent_of_the_mean_size": 0.2, "mean_absolute_difference_in_changes_between_members_as_percent_of_their_mean_size": 50.0}}}]}